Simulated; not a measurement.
{"formula": "CePt3Al2", "space_group": "P6/mmm", "property": "core-level shift in X-ray photoemission", "of": {"line": "Pt 4f", "reference": "platinum, in space group 225"}, "method": {"name": "r²SCAN without spin–orbit coupling, with a core electron lifted to the Fermi level on one atom in a supercell of 48 atoms, and the valence electrons relaxed (ΔSCF). Our own script subtracts the reference crystal's result", "program": "VASP 6.6.1", "known_error": "Our only tests on magnets were ten lines of Fe, Co, Ni, NiO, Co₃Sn₂S₂, CuBi₂O₄ and VN (to which r²SCAN gives moments), of which divalent Cu's lay 1.5 eV below the measured one, and the others from 0.7 below to 0.4 above, while in ionic oxides without moments most lines were about 1 eV too high."}, "notes": ["The f states of Ce are treated as ordinary bands, without spin–orbit coupling or a correction for their correlation. If they lie at the Fermi level, both the hole's screening and the energy, which is counted from there, are less sure than usual.", "A positive shift is a higher binding energy than the reference's. The initial-state part is from the level's depth in the ground state, and the screening part is positive where the hole is screened less well than in the reference. Satellites, vibrations and surfaces are left out.", "The level's depth is from the crystal's own cell, and the screening part from two runs of the supercell with the same settings, with the hole and without. There the hole's atom is a species of its own, and the others may have softer PAW files.", "The reference was calculated at its measured structure.", "The remaining notes are on the crystal's structure and ground state.", "A real form can lie above another if it is made at high pressure or temperature. DFT can also misrank two forms, as r²SCAN puts rutile above anatase, and hcp Co above bcc.", "r²SCAN leaves the 4f electron of trivalent Ce at the Fermi level, which can make an insulator a metal. A partly filled 4f shell has several states in r²SCAN, and a calculation can end in one that is up to 0.1 eV per atom above the lowest.", "r²SCAN can give a metal moments that are too large, or that the real one lacks, and can choose the wrong order."], "caution": "The crystal's structure or ground state is in some doubt; see the notes after the results.", "structure": {"cell": {"a": 5.606, "c": 3.959}, "sites": [["Ce", "1a", 0, 0, 0], ["Pt", "3g", 0.5, 0, 0.5], ["Al", "2c", "1/3", "2/3", 0]], "relaxed_in": "r²SCAN", "starting_structure": "a measured one from the Crystallography Open Database"}, "values": {"binding_energy_from_the_fermi_level_eV": 72.27, "binding_energy_shift_eV": 1.2, "initial_state_part_eV": 0.6, "screening_part_eV": 0.6, "counted_from": "the Fermi level", "reference_counted_from": "the Fermi level"}, "ground_state": {"method": "r²SCAN", "program": "our DFT code", "energy_above_hull_meV_per_atom": 17, "magnetic_order": "antiferromagnetic", "kind_of_order_is_decided_in_this_method": false}, "notes_on_the_results": {"notes": ["The spins were started in the crystal's antiferromagnetic order. The reference, platinum, is calculated with no moments allowed, so any shift includes what the moments themselves do.", "The remaining notes are on the crystal's structure and ground state.", "The crystal lies 17 meV per atom above another structure of this formula, one from our own calculations in space group P-3m1.", "The magnetic order is undecided, since the states that were compared may fill their orbitals differently.", "Spin–orbit coupling takes the ground state's density of states at the Fermi level from 0.35 to 0.55 per eV per atom. So large a change may come from a sharp peak, and is then unreliable."]}, "run_times": {"this_property": ["VASP, r²SCAN ground state with its core levels, 2 runs: 17 s (1 atom, 24×24×24 k-mesh) and 2.6 h (12 atoms, 420 k-points, spin-polarised) on 16 vCPUs.", "VASP, r²SCAN ΔSCF core-level binding energy from a ground state and a core-hole run, 2 runs: 4.8 min (27 atoms, 4×4×4 k-mesh) and 4.7 h (48 atoms, 36 k-points, spin-polarised) on 16 vCPUs (AMD EPYC).", "Together these used 118 vCPU-hours.", "Its runs, timed or not, include those on its reference."]}}